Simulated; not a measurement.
{"formula": "BaAuIn2Ga", "space_group": "I4mm", "property": "relaxed structure and formation energy", "method": {"name": "r²SCAN", "program": "dft", "known_error": "On alloys and other crystals with few anions or none in our tests, it missed measured formation enthalpies by 0.05 eV per atom and volumes by 1.5% on average. Its competing phases and elements may have used one too. Put on one zero, their energies agreed within 0.13 meV per atom in nine of ten, but about one magnetic run in fifty ended in another state."}, "notes": ["A learned potential took the relaxation's first steps, and DFT finished it. No distortion of lower symmetry was looked for, except any that an order of spins or orbitals brings, so the crystal may be unstable against one.", "The values with spin–orbit coupling rest on a further run, with no atom moved. All the others leave it out.", "The hull is built from a list of measured and predicted phases of these elements, in the same method. Most of those were relaxed by a learned potential and then loosely by DFT, which in a few left the potential's cell as it was.", "In our tests the cohesive energies of 22 transition metals missed by 0.4 eV per atom on average, and a compound carries its elements' errors in proportion.", "The states at the Fermi level are averaged over about 0.1 eV.", "The formation energy is relative to bcc Ba, fcc Au, tetragonal In and α-Ga.", "Our list of phases has no other structure of this formula, so none was compared."], "structure": {"cell": {"a": 4.685, "c": 11.765}, "sites": [["Ba", "2a", 0, 0, 0], ["Au", "2a", 0, 0, 0.3856], ["In", "4b", 0, 0.5, 0.2485], ["Ga", "2a", 0, 0, 0.605]], "relaxed_in": "r²SCAN", "before_relaxation": {"source": "a guess, made by putting other elements into another crystal's structure, and relaxing or resizing it with learned potentials", "space_group": "I4mm", "cell": {"a": 4.733, "c": 11.556}, "sites": [["Ba", "2a", 0, 0, 0], ["Au", "2a", 0, 0, 0.382], ["In", "4b", 0, 0.5, 0.2486], ["Ga", "2a", 0, 0, 0.6049]]}}, "values": {"formation_energy_eV_per_atom": -0.621, "energy_above_hull_meV_per_atom": 0, "cohesive_energy_eV_per_atom": 3.24, "band_gap_eV": 0.0, "states_at_fermi_level_per_eV_per_atom": 0.37, "unenhanced_sommerfeld_coefficient_mJ_per_K2_per_mol_of_atoms": 0.87, "density_g_per_cm3": 8.15, "volume_Å3_per_atom": 25.82, "magnetic_order": "none", "formation_energy_with_spin_orbit_eV_per_atom": -0.631, "band_gap_with_spin_orbit_eV": 0.0, "states_at_fermi_level_with_spin_orbit_per_eV_per_atom": 0.37, "dimensions_of_bonding": 3, "is_polar": true, "nearest_neighbours_Å": {"Au–Ga": 2.58, "Au–In": 2.84, "Ba–Ga": 3.54}, "neighbours": {"Ba": "4 Ga at 3.54 Å, 4 Au at 3.58 Å and 8 In (4 at 3.75 and 4 at 3.77 Å)", "Au": "1 Ga at 2.58 Å, 4 In at 2.84 Å and 4 Ba at 3.58 Å", "In": "2 Au at 2.84 Å, 2 Ga at 2.89 Å, 4 In at 3.31 Å and 4 Ba (2 at 3.75 and 2 at 3.77 Å) [distorted cuboctahedron]", "Ga": "1 Au at 2.58 Å, 4 In at 2.89 Å and 4 Ba at 3.54 Å"}, "lowest_mixture_of_other_formulas": [{"formula": "BaAuIn3", "space_group": "I4mm", "share_of_atoms": 0.667, "formation_energy_eV_per_atom": -0.616, "structure_is_by_analogy": true}, {"formula": "BaAuGa3", "space_group": "Cmcm", "share_of_atoms": 0.333, "formation_energy_eV_per_atom": -0.594, "structure_is_by_analogy": true}], "energy_above_that_mixture_meV_per_atom": -13}, "notes_on_the_results": {"notes": ["The relaxed crystal is itself among the listed phases, one built by analogy with a form of BaAuIn₂Sn.", "No moments survive from a start with parallel spins."]}, "run_times": {"relaxation_and_ground_state": ["The learned potential PET-MAD, first guess at the structure, which DFT may not use (5 atoms): 15 s on 4 vCPUs (Intel Xeon).", "r²SCAN single point, 4 runs (5 atoms): from 8 s (243 k-points, light settings) to 19 s (864 k-points) on 4 vCPUs (AMD EPYC), summing to 47 s.", "r²SCAN relaxation (5 atoms, 288 k-points, 8 steps): 27 s on 4 vCPUs (AMD EPYC).", "r²SCAN relaxation (5 atoms, 864 k-points, 5 steps): 11 s on 16 vCPUs (AMD EPYC).", "r²SCAN single point with band energies (5 atoms, 400 k-points, bands at 153 k-points): 34 s on 4 vCPUs (AMD EPYC).", "r²SCAN single point with density of states (5 atoms, 147 k-points, 1,176-point k-mesh for the density of states): 17 s on 4 vCPUs (AMD EPYC).", "r²SCAN+SOC single point with density of states (5 atoms, 147 k-points, 1,176-point k-mesh for the density of states): 20 s on 16 vCPUs (AMD EPYC).", "Together these used 18 vCPU-minutes."]}}